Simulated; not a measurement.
{"formula": "Ta", "space_group": "P-42_1m", "property": "relaxed structure and formation energy", "method": {"name": "r²SCAN", "program": "dft", "known_error": "On elements in our tests, it missed measured volumes by 1.5% on average. Its competing phases and elements may have used one too. Put on one zero, their energies agreed within 0.13 meV per atom in nine of ten, but about one magnetic run in fifty ended in another state."}, "notes": ["A learned potential took the relaxation's first steps, and DFT finished it. No distortion of lower symmetry was looked for, except any that an order of spins or orbitals brings, so the crystal may be unstable against one.", "The values with spin–orbit coupling rest on a further run, with no atom moved. All the others leave it out.", "The hull is built from a list of measured and predicted phases of these elements, in the same method. Most of those were relaxed by a learned potential and then loosely by DFT, which in a few left the potential's cell as it was.", "In our tests the cohesive energies of 22 transition metals missed by 0.4 eV per atom on average, and a compound carries its elements' errors in proportion.", "The states at the Fermi level are averaged over about 0.1 eV.", "A label such as Ta1 counts that element's sites, in the structure's order.", "The formation energy is relative to bcc Ta."], "values": {"formation_energy_eV_per_atom": -0.01, "energy_above_hull_meV_per_atom": 0, "cohesive_energy_eV_per_atom": 7.97, "band_gap_eV": 0.0, "states_at_fermi_level_per_eV_per_atom": 0.69, "unenhanced_sommerfeld_coefficient_mJ_per_K2_per_mol_of_atoms": 1.64, "density_g_per_cm3": 16.3, "volume_Å3_per_atom": 18.43, "magnetic_order": "none", "formation_energy_with_spin_orbit_eV_per_atom": -0.013, "band_gap_with_spin_orbit_eV": 0.0, "states_at_fermi_level_with_spin_orbit_per_eV_per_atom": 0.71, "dimensions_of_bonding": 3, "is_polar": false, "nearest_neighbours_Å": {"Ta–Ta": 2.64}, "neighbours": {"Ta1": "12 Ta at 2.75 to 3.06 Å [icosahedron]", "Ta2": "15 Ta at 2.82 to 3.37 Å", "Ta3": "14 Ta at 2.64 to 3.35 Å", "Ta4": "14 Ta at 2.64 to 3.37 Å", "Ta5": "14 Ta at 2.71 to 3.29 Å", "Ta6": "12 Ta at 2.75 to 3.12 Å [icosahedron]"}}, "measured": ["Measured at an unlisted temperature: a = 10.201 Å and c = 5.307 Å (Arakcheeva et al., Acta Crystallographica B, 2003; COD 2105715). The relaxed volume is 0.1% larger. In the measured cell, the relaxed fractional coordinates put every atom within 0.04 Å of its measured place.", "Measured on Ta (Im-3m): Sommerfeld coefficient 6.15 mJ/(K²·mol of atoms).", "Measured on Ta (Im-3m): Sommerfeld coefficient 5.86 mJ/(K²·mol of atoms).", "Measured on Ta (Im-3m): band gap 0 eV (a metal, no gap).", "Measured on Ta (phase not stated): band gap 0 eV (a metal, no gap).", "Measured on Ta (Im-3m): cohesive energy 8.089 eV per atom (0 K).", "Measured on Ta (Im-3m): cohesive energy 781 kJ/mol (0 K).", "Measured on Ta (Im-3m): cohesive energy 185 kcal/mol (heat of atomization).", "Measured on Ta (Im-3m): density 16.6 g/cm³ (bulk).", "Measured on Ta (Im-3m): density 16600 kg/m³ (at STP).", "Measured: volume 18.44 Å³/atom (295 K, diffraction).", "Measured: volume 18.41 Å³/atom (diffraction).", "Measured: volume 18.34 Å³/atom (diffraction)."], "structure": {"cell": {"a": 10.212, "c": 5.303}, "sites": [["Ta", "2c", 0, 0.5, 0.2526], ["Ta", "4e", 0.1051, 0.6051, 0.7532], ["Ta", "4e", 0.3187, 0.8187, 0.0003], ["Ta", "4e", 0.3188, 0.8188, 0.4987], ["Ta", "8f", 0.0345, 0.8717, 0.7524], ["Ta", "8f", 0.0674, 0.7607, 0.2523]], "relaxed_in": "r²SCAN", "before_relaxation": {"source": "a measured one from the Crystallography Open Database", "space_group": "P-42_1m", "cell": {"a": 10.201, "c": 5.307}, "sites": [["Ta", "2c", 0, 0.5, 0.247], ["Ta", "4e", 0.1043, 0.6043, 0.755], ["Ta", "4e", 0.3186, 0.8186, 0], ["Ta", "4e", 0.3186, 0.8186, 0.5], ["Ta", "8f", 0.0343, 0.8714, 0.7585], ["Ta", "8f", 0.0674, 0.7611, 0.2463]]}}, "notes_on_the_results": {"notes": ["The crystal's structure is within 0.1 Å of space group P4_2/mnm.", "No lower state came from starting with parallel spins."]}, "run_times": {"relaxation_and_ground_state": ["The learned potential PET-MAD, first guess at the structure, which DFT may not use (30 atoms): 11 s on 4 vCPUs (Intel Xeon).", "r²SCAN single point, 3 runs (30 atoms): from 36 s (72 k-points, light settings) to 2.2 min (72 k-points, spin-polarised, light settings) on 4 vCPUs, summing to 4.2 min.", "r²SCAN relaxation (30 atoms, 72 k-points, 10 steps): 92 s on 16 vCPUs (Intel Xeon).", "r²SCAN relaxation (30 atoms, 160 k-points, 3 steps): 1.9 min on 4 vCPUs (Intel Xeon 6975P-C).", "r²SCAN single point with band energies (30 atoms, 80 k-points, bands at 72 k-points): 2.9 min on 4 vCPUs (AMD EPYC 9R45).", "r²SCAN single point with density of states (30 atoms, 32 k-points, 256-point k-mesh for the density of states): 2.7 min on 4 vCPUs (Intel Xeon Platinum 8259CL).", "r²SCAN+SOC single point with density of states (30 atoms, 32 k-points, 256-point k-mesh for the density of states): 1.9 min on 16 vCPUs (AMD EPYC).", "Together these used 1.7 vCPU-hours."]}}